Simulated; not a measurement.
{"formula": "EuOsRhSi2", "space_group": "I-4m2", "property": "Mössbauer parameters", "of": {"nucleus": "151Eu"}, "method": {"name": "r²SCAN", "program": "dft", "known_error": "In our tests its isomer shifts missed 26 measured ones by 1.3 mm/s on average, of a range of 14."}, "notes": ["The parameters are for atoms at rest. Velocities are for the γ ray of 21.54 keV. The coupling is eQVzz, for the ground level's tabulated quadrupole moment Q of +903 mb (Stone, IAEA, INDC(NDS)-0833, 2021).", "The isomer shift is against EuF₃, from the density at the nucleus by a straight line that is fitted to the measured shifts of 26 sites. It spreads the shifts of Eu(II) about half as widely again as they are measured. For Eu(III) it has held only in oxides and a fluoride. Beside Cl and Br, r²SCAN left that ion partly divalent, and its shift 4 mm/s too low. We haven't compared this nucleus's calculated couplings with measured ones.", "Spin–orbit coupling is left out, which can move the gradients at and beside Eu and Os. In our tests it moved some heavy elements' by next to nothing, and Bi's in Bi₂Se₃ by over half.", "The gradients are those of the magnetic state, whose order, uneven filling of the orbitals or slight distortion can give a site a gradient or an asymmetry that the structure's symmetry forbids.", "In a metal, Eu that is really trivalent or of intermediate valence can come out too nearly divalent, with a shift that is several mm/s too low.", "The remaining notes are on the crystal's structure and ground state.", "r²SCAN puts Eu's filled 4f levels too high, which narrows the gap of a compound of divalent Eu or closes it, and its volume can be 5% too small. It also binds trivalent Eu too weakly, by about 0.6 eV for each Eu atom beyond its usual error, in our test against measurement.", "r²SCAN can choose the wrong magnetic order in a metal."], "values": {"sites": {"Eu": {"isomer_shift_mm_per_s": -6.4, "quadrupole_coupling_mm_per_s": -19.08, "Vzz_1e21_V_per_m2": -15.2, "asymmetry": 0, "Vzz_axis": "along c"}}}, "structure": {"cell": {"a": 4.153, "c": 10.015}, "sites": [["Eu", "2a", 0, 0, 0], ["Os", "2c", 0, 0.5, 0.25], ["Rh", "2d", 0, 0.5, 0.75], ["Si", "4e", 0, 0, 0.3666]], "relaxed_in": "r²SCAN", "starting_structure": "a guess, made by putting other elements into another crystal's structure, and relaxing or resizing it with learned potentials"}, "ground_state": {"method": "r²SCAN", "program": "dft", "energy_above_hull_meV_per_atom": 0, "magnetic_order": "ferromagnetic"}, "notes_on_the_results": {"notes": ["No hyperfine field is given, since in our tests at Eu and Gd its contact part was 3 to 8 times the whole measured field."]}, "run_times": {"this_property": ["r²SCAN single point with electric field gradients (5 atoms, 4,608 k-points, spin-polarised): 68 s on 16 vCPUs (Intel Xeon).", "r²SCAN single point with electric field gradients (5 atoms, 2,025 k-points, spin-polarised): 3.0 min on 4 vCPUs (Intel Xeon).", "Together these used 30 vCPU-minutes."]}}